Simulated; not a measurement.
{"formula": "YCoGa", "space_group": "Pnma", "property": "surface energy and work function", "of": {"face": "(0 0 1)", "termination": "Y, with Ga at 0.63 Å beneath it as cut"}, "method": {"name": "r²SCAN on a slab", "program": "dft", "known_error": "In our r²SCAN tests on four faces of Fe and Ni, work functions were 0.25 to 1.0 eV too low, and Fe's mean surface energy matched measurement; other magnets' are untested."}, "notes": ["The slab was started in the crystal's magnetic order, and no other was tried at the face.", "The surface stress is rough: in our test on one face of a metal, it went from 0.8 to 1.9 N/m with the mesh and the thickness.", "The moments are sizes, for each element's outermost atoms, however deep those lie. Each is within a sphere whose radius is about 0.4 of its atom's shortest bond, so a change in that bond at the face changes the value by that alone.", "The cut breaks 18.8 Y–Co (2.87 to 2.89 Å), 18.8 Y–Ga (3.03 to 3.06 Å), 6.3 Co–Ga (2.47 Å) and 6.3 Y–Y (3.68 Å) bonds per nm², for the two new faces together.", "The slab is bare and stoichiometric. A learned potential (PET-OMat) chose its cut and starting positions, from which r²SCAN relaxed it. A reconstruction may have been missed, and no other thickness was tried.", "The remaining notes are on the crystal's structure and ground state.", "r²SCAN puts the magnetic metals Cr, Fe and Co too low in energy beside many of their compounds, so one that has been made can seem unstable, most of all where that element is among its competing phases.", "A non-collinear magnetic order, of which none was calculated, may be lower.", "r²SCAN can give a metal moments that are too large, or that the real one lacks, and can choose the wrong order."], "caution": "The crystal's structure or ground state is in some doubt; see the notes after the results.", "structure": {"cell": {"a": 7.214, "b": 4.418, "c": 6.85}, "sites": [["Y", "4c", 0.0206, 0.25, 0.1956], ["Co", "4c", 0.3447, 0.25, 0.9285], ["Ga", "4c", 0.1938, 0.25, 0.6041]], "relaxed_in": "r²SCAN", "starting_structure": "a calculated one from the Materials Project", "slab": {"atoms": 24, "thickness_A": 13.7, "surface_cell": {"a": 4.42, "b": 7.21, "gamma": 90.0}}}, "values": {"surface_energy_J_per_m2": 1.68, "work_function_eV": 2.95, "tensile_surface_stress_averaged_over_directions_N_per_m": 1.6, "outer_atoms_move_out_from_slab_middle_A": {"Y": -0.19}, "moment_within_spheres_of_topmost_atoms_μB": {"Co": 1.73}, "their_moment_within_spheres_in_the_crystal_μB": {"Co": 1.48}}, "ground_state": {"method": "r²SCAN", "program": "dft", "energy_above_hull_meV_per_atom": 52, "magnetic_order": "antiferromagnetic"}, "notes_on_the_results": {"notes": ["Another cut of this face gives 1.67 J/m².", "The remaining notes are on the crystal's structure and ground state.", "Learned potentials relaxed some other structures of this formula and put them higher, and DFT didn't calculate them, so one may still be lower."]}, "run_times": {"this_property": ["The learned potential PET-OMat, first guess at the structure, which DFT may not use (12 atoms): 7 s on 4 vCPUs (AMD EPYC).", "The learned potential PET-OMat, screening and relaxations of candidate slabs, 3 runs (at most 96 atoms): from 41 s (1 face) to 4.0 min (15 faces) on 16 vCPUs, summing to 5.8 min.", "r²SCAN relaxation in a fixed cell, 4 runs (spin-polarised, cell with vacuum, 5 steps): from 96 s (24 atoms, 54 k-points) to 2.4 min (36 atoms, 36 k-points) on 16 vCPUs (AMD EPYC), summing to 7.6 min.", "r²SCAN single point, 7 runs (spin-polarised): from 50 s (12 atoms, 936 k-points) to 2.7 min (36 atoms, 78 k-points, cell with vacuum) on 16 vCPUs (AMD EPYC), summing to 12 min.", "Together these used 6.7 vCPU-hours.", "These runs were for 4 cuts of its faces together."]}}